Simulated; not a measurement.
{"formula": "FeCu5Ga2", "space_group": "P4/mmm", "property": "magnetocrystalline anisotropy and orbital moments", "method": {"name": "r²SCAN with spin–orbit coupling, in the projected form, by second variation, summed by tetrahedra", "program": "dft", "known_error": "On 20 ferromagnetic metals in our tests, given their measured structures and orders, it had the measured easy direction for 16 and the anisotropy constant within a factor of two for 10, but another order can reverse its sign. r²SCAN has no unique form for spins that can tilt. On 60 random magnets with small cells, in the DFT code but with smearing, older PAW data and coarser k-meshes, the spin–orbit part in its multicollinear form, which we trust less, differed from the projected form's by a median of 21%, and had the other sign for 6. In the projected form, second variation came within 10% of self-consistent runs for 56 of the 58 of those that had both."}, "notes": ["The anisotropy field is 2K/M, the magnetic hardness is √(K/μ₀M²), and the bound on the energy product is for a coercivity as large as that field.", "The anisotropy is for 0 K, and includes the dipolar energy. We haven't tested the orbital moments against measurements.", "An element's sites are numbered as they come in the structure.", "The remaining notes are on the crystal's structure and ground state.", "r²SCAN puts the magnetic metals Cr, Fe and Co too low in energy beside many of their compounds, so one that has been made can seem unstable, most of all where that element is among its competing phases.", "r²SCAN can give a metal moments that are too large, or that the real one lacks, and can choose the wrong order."], "caution": "The crystal's structure or ground state is in some doubt; see the notes after the results.", "structure": {"cell": {"a": 3.721, "c": 7.065}, "sites": [["Fe", "1a", 0, 0, 0], ["Cu", "1d", 0.5, 0.5, 0.5], ["Cu", "4i", 0, 0.5, 0.2523], ["Ga", "1b", 0, 0, 0.5], ["Ga", "1c", 0.5, 0.5, 0]], "relaxed_in": "r²SCAN", "starting_structure": "a calculated one from the Open Quantum Materials Database"}, "values": {"anisotropy_constant_MJ_per_m3": 0.2, "anisotropy_energy_meV_per_magnetic_atom": 0.12, "easy_axis": "c", "direction_is_clear_of_the_k_point_error": true, "anisotropy_field_T": 1.6, "magnetic_hardness_parameter": 1.65, "bound_on_the_energy_product_kJ_per_m3": 18, "spin_magnetisation_T": 0.3, "orbital_moments_μB": {"spins along c": {"Fe": 0.057, "Ga2": -0.004}, "spins along a": {"Fe": 0.052, "Ga2": -0.001}}}, "ground_state": {"method": "r²SCAN", "program": "dft", "energy_above_hull_meV_per_atom": 66, "magnetic_order": "ferromagnetic"}, "notes_on_the_results": {"notes": ["Spin–orbit coupling is added to the collinear state by second variation. In r²SCAN the spin moments within atomic spheres are Fe 2.71, Ga2 −0.06 μB.", "The easy axis is c. Spins at right angles to it, along a, cost 0.120 meV per magnetic atom more, so K = 0.196 MJ/m³, to within about 0.006 from the k-points and how they are summed.", "In meV per magnetic atom, the energy along a less that along c is made of +0.144 from spin–orbit coupling in second variation with smearing, −0.005 from removing the smearing and −0.020 from the dipolar fields between the atoms (without a sample's shape). Half the change in each element's spin–orbit energy is Fe +0.110, Cu +0.027, Ga +0.005. That splits what two elements cause together equally between them, and would add up to the first part if second order were exact.", "Orbital moments are means over a site's atoms, projected on orthogonalised (Löwdin) atomic orbitals, in second variation, and positive where parallel to the atom's spin.", "The dipolar part is summed over the spin density of the run without spin–orbit coupling. It leaves out each atom's field on itself, taking an atom to be all the points that lie nearest to it. With touching spheres as the atoms, it would be −0.019 meV per magnetic atom, in place of −0.020.", "In its projected form, r²SCAN sees the spin density only along the direction that is being tested, so a tilt of the spins away from that direction has no exchange field.", "The finest k-mesh has 3,456 points. The directions' energies are summed on it by tetrahedra, which have no smearing but converge more slowly with the k-mesh. The density, the spin and orbital moments and the elements' shares have a Gaussian smearing of 0.1 eV. The PAW data and the cutoff, of 561 eV, are the defaults of the DFT code.", "The remaining notes are on the crystal's structure and ground state.", "The crystal's relaxation moved far from the starting structure."]}, "run_times": {"this_property": ["r²SCAN single point (8 atoms, 432 k-points, spin-polarised): 20 s on 4 vCPUs (Intel Xeon).", "NumPy and SciPy, dipolar sum over the spin density: 3 s on 4 vCPUs (Intel Xeon).", "r²SCAN single point with force-theorem magnetic anisotropy, continued from the converged state (8 atoms, 432 k-points, 3,456-point k-mesh for the non-self-consistent bands, spin-polarised): 2.8 min on 4 vCPUs (Intel Xeon).", "Together these used 13 vCPU-minutes."]}}